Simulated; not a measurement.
{"formula": "Sc3CoGa3Si2", "space_group": "P-62m", "property": "electric field gradients and quadrupole couplings", "method": {"name": "r²SCAN", "program": "dft", "known_error": "In our tests on 74 crystals, 83 quadrupole couplings of various elements lay typically 10% from the measured ones, and within 25% four times in five, though small ones can be far off."}, "notes": ["The gradients are for atoms at rest. Vzz is the tensor's principal value of largest size. A coupling is the size of eQVzz/h, for the isotope's tabulated quadrupole moment Q (Stone, IAEA, INDC(NDS)-0833, 2021).", "The remaining notes are on the crystal's structure and ground state.", "r²SCAN puts the magnetic metals Cr, Fe and Co too low in energy beside many of their compounds, so one that has been made can seem unstable, most of all where that element is among its competing phases."], "caution": "Some of these results are doubtful; see the notes after them.", "values": {"sites": {"Sc": {"Vzz_1e21_V_per_m2": 1.05, "asymmetry": 0.46, "isotope": "45Sc", "quadrupole_coupling_size_MHz": 5.57, "highest_NQR_line_MHz": 1.17}, "Co": {"Vzz_1e21_V_per_m2": 4.28, "asymmetry": 0.0, "isotope": "59Co", "quadrupole_coupling_size_MHz": 43.4, "highest_NQR_line_MHz": 9.3}, "Ga": {"Vzz_1e21_V_per_m2": -7.67, "asymmetry": 0.14, "Vzz_axis": "along c", "isotope": "69Ga", "quadrupole_coupling_size_MHz": 31.7, "highest_NQR_line_MHz": 15.9}, "Si": {"Vzz_1e21_V_per_m2": -3.21, "asymmetry": 0.0}}}, "structure": {"cell": {"a": 6.535, "c": 3.937}, "sites": [["Sc", "3f", 0.4033, 0, 0], ["Co", "1a", 0, 0, 0], ["Ga", "3g", 0.761, 0, 0.5], ["Si", "2d", "1/3", "2/3", 0.5]], "relaxed_in": "r²SCAN", "starting_structure": "a calculated one from the Alexandria database"}, "ground_state": {"method": "r²SCAN", "program": "dft", "energy_above_hull_meV_per_atom": 23, "magnetic_order": "none"}, "notes_on_the_results": {"notes": ["By Löwdin's projections, Ga's p orbital along the axis of Vzz holds 1.01 electrons, and the two across it 0.74 each on average. These counts move charge from anions to cations, so they compare only between sites with like neighbours, and to about 0.03 electron. In our tests such counts followed large changes of a gradient, but not always those of about 10%.", "At Sc, Co and Si, a coarser mesh of k-points may change the gradient by up to a quarter, or by 0.04 × 10²¹ V/m² where it is small."]}, "run_times": {"this_property": ["r²SCAN single point with electric field gradients (9 atoms, 3,549 k-points): 21 s on 16 vCPUs (AMD EPYC).", "r²SCAN single point with electric field gradients (9 atoms, 1,600 k-points): 27 s on 4 vCPUs (AMD EPYC).", "r²SCAN single point (9 atoms, 832 k-points): 29 s on 4 vCPUs (AMD EPYC).", "Together these used 9.3 vCPU-minutes."]}}